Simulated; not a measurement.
{"formula": "KCdCrCl6", "space_group": "P-31c", "property": "magnetic ordering temperature, exchange couplings and magnons", "method": {"name": "r²SCAN+U+rVV10 (U = 1 eV on Cr) fit to collinear orders' energies, with a classical Monte Carlo", "program": "The DFT code and UppASD 6.0.2", "known_error": "On oxides and fluorides with a U it was mostly too low, and came within a quarter of the measured ordering temperature for 7 of 9 in our first test but only 1 of 11 in a second, where it gave 0.1 to 2 times the measured one, and it was far too high for a ferromagnetic iodide."}, "notes": ["These values belong to the calculated collinear order, which may well not be the real one, and another order would have others.", "The couplings are from the energies of collinear orders, with the relaxed crystal held. 9 runs were made, in cells of up to 36 atoms. The k-meshes have 12 to 32 points.", "The model leaves out anisotropy, which can hold a collinear order against a small gain.", "The Curie–Weiss temperature is much rougher than an ordering temperature, and can have the wrong sign where couplings compete.", "A coupling's neighbours are the number of such pairs that an atom of its first site has, on average.", "With the same couplings, quantum spins S would have mean-field and Curie–Weiss temperatures (S + 1)/S times as large as these classical ones.", "With a U the couplings and magnons may still be too strong. Classical spins order too low, which can hide that in the temperature.", "The remaining notes are on the crystal's structure and ground state.", "In our tests on five chlorides and bromides, the gap in r²SCAN with a U was up to 1.5 eV too narrow.", "r²SCAN+U+rVV10 can choose the wrong magnetic order, or give one to a crystal that really has none."], "caution": "Some of these results are doubtful; see the notes after them.", "values": {"neel_temperature_K": null, "mean_field_temperature_K": null, "curie_weiss_temperature_K": -3.0, "model_keeps_the_order": false, "magnon_bandwidth_meV": null, "mean_spins_with_what_they_induce_μB": {"Cr": 3.0}, "chief_couplings": [{"pair": "Cr–Cr", "distance_Å": 6.51, "neighbours": 6, "spins": "67% opposed", "J_meV": -0.14}, {"pair": "Cr–Cr", "distance_Å": 7.6, "neighbours": 6, "spins": "33% opposed", "J_meV": 0.01}]}, "structure": {"cell": {"a": 6.506, "c": 13.22}, "sites": [["K", "2b", 0, 0, 0], ["Cd", "2c", "1/3", "2/3", 0.25], ["Cr", "2d", "2/3", "1/3", 0.25], ["Cl", "12i", 0.0302, 0.3823, 0.645]], "relaxed_in": "r²SCAN+U+rVV10 (U = 1 eV on Cr)", "starting_structure": "a calculated one from the Alexandria database"}, "ground_state": {"method": "r²SCAN+U+rVV10", "program": "dft", "energy_above_hull_meV_per_atom": 26, "magnetic_order": "antiferromagnetic"}, "notes_on_the_results": {"notes": ["They are fitted to E = −Σ J e·e over pairs of unit vectors, so a positive J favours parallel spins. There are 2 couplings, out to 7.6 Å, which take in those of longer bonds. The fit misses the energies by 0.00 meV per spin, where those energies span 0.64 meV per spin.", "All of one atom's couplings add up to: Cr +0.32 meV. In such a sum each counts as positive where it favours this order. In the model, parallel spins lie 0.55 meV per spin above this order, with the structure held.", "Cooled in UppASD, the model ends in a spiral or canted state, 0.06 meV per spin below this order. That gain is 26.7% of the cooled state's energy. In that state the Cr–Cr pairs at 6.51 Å that are parallel in this order have a mean cosine of −0.38, and the Cr–Cr pairs at 6.51 Å that are opposed in this order have a mean cosine of −0.56.", "In a classical Monte Carlo (UppASD) the cooled state orders at 0.50 K, against 1.7 K in mean field. Since that state isn't the collinear order that was calculated, neither of its temperatures is given as a value. In one direction its order has next to no stiffness, since its layers or chains are hardly coupled or since couplings cancel, and a lone layer or chain of such spins never quite orders. So the Monte Carlo's figure is only an estimate: the temperature at which the order spreads across the finite sample that was simulated, or across one of its layers. Whether and where the real crystal orders would depend on its anisotropy and on quantum fluctuations, which are left out."]}, "run_times": {"this_property": ["r²SCAN+U+rVV10 single point, 7 runs (36 atoms, spin-polarised): from 11 s (16 k-points) to 27 s (12 k-points) on 16 vCPUs (Intel Xeon), summing to 1.9 min.", "r²SCAN+U+rVV10 single point, 2 runs (18 atoms, 32 k-points, spin-polarised): 33 s each on 4 vCPUs (Intel Xeon).", "UppASD, classical Heisenberg Monte Carlo temperature scan with the model's ground state (4 spins and 24 couplings per cell, supercells of some thousands of spins): 25 s on 16 vCPUs (Intel Xeon).", "Together these used 42 vCPU-minutes."]}}